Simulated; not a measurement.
{"formula": "SrCuSb2", "space_group": "P4/nmm", "property": "Mössbauer parameters", "of": {"nucleus": "121Sb"}, "method": {"name": "r²SCAN+rVV10", "program": "dft", "known_error": "In our tests its isomer shifts missed 16 measured ones by 0.5 mm/s on average, and its quadrupole couplings missed 83 measured ones of various elements, three of them Sb's, by 10% in the median."}, "notes": ["The parameters are for atoms at rest. Velocities are for the γ ray of 37.13 keV. The coupling is eQVzz, for the ground level's tabulated quadrupole moment Q of −543 mb (Stone, IAEA, INDC(NDS)-0833, 2021). A site's number counts its element's sites in the structure's order.", "The isomer shift is against InSb, from the density at the nucleus by a straight line that is fitted to the measured shifts of 16 sites. In our tests that line put InSb itself at +0.47 mm/s, and not at zero. How well it ranks similar crystals hasn't been tested.", "Spin–orbit coupling is left out, which can move the gradients at and beside Sb. In our tests it moved some heavy elements' by next to nothing, and Bi's in Bi₂Se₃ by over half."], "structure": {"origin_choice": 2, "cell": {"a": 4.4, "c": 10.706}, "sites": [["Sr", "2c", 0.25, 0.25, 0.2466], ["Cu", "2a", 0.75, 0.25, 0], ["Sb", "2b", 0.75, 0.25, 0.5], ["Sb", "2c", 0.25, 0.25, 0.8693]], "relaxed_in": "r²SCAN+rVV10", "starting_structure": "a calculated one from the Alexandria database"}, "values": {"sites": {"Sb1": {"isomer_shift_mm_per_s": -1.53, "quadrupole_coupling_mm_per_s": 18.44, "Vzz_1e21_V_per_m2": -42.1, "asymmetry": 0, "Vzz_axis": "along c"}, "Sb2": {"isomer_shift_mm_per_s": 0.94, "quadrupole_coupling_mm_per_s": -2.59, "Vzz_1e21_V_per_m2": 5.91, "asymmetry": 0, "Vzz_axis": "along c"}}, "mean_isomer_shift_mm_per_s": -0.29}, "ground_state": {"method": "r²SCAN+rVV10", "program": "dft", "energy_above_hull_meV_per_atom": 26, "magnetic_order": "none"}, "notes_on_the_results": {"notes": ["By Löwdin's projections, Sb1's valence shell holds 1.66 s and 3.36 p electrons, of which the p orbital along the axis of Vzz holds 1.43 electrons, and the two across it 0.97 each on average; Sb2's valence shell holds 1.55 s and 3.91 p electrons, of which the p orbital along the axis of Vzz holds 1.26 electrons, and the two across it 1.32 each on average. These counts move charge from anions to cations, so they compare only between sites with like neighbours, and to about 0.03 electron. In our tests such counts followed large changes of a gradient, but not always those of about 10%. In a few test crystals an s electron was worth about −19 mm/s of shift, and a p electron +1."]}, "run_times": {"this_property": ["r²SCAN+rVV10 single point with electric field gradients, 2 runs (8 atoms): 14 s (968 k-points) and 16 s (1,960 k-points) on 16 vCPUs (AMD EPYC).", "r²SCAN+rVV10 single point (8 atoms, 432 k-points): 25 s on 4 vCPUs (AMD EPYC).", "Together these used 9.7 vCPU-minutes."]}}